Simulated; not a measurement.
{"formula": "Nd2MgIrO6", "space_group": "P2_1/c", "property": "band gap and magnetic moments under pressure", "method": {"name": "r²SCAN, from cells of slightly less and more volume with the shape and atoms relaxed, at 0 K", "program": "our DFT code", "known_error": "In our tests of r²SCAN on nine mostly stiff crystals without moments, the gap's dE/d ln V was on average 1.0 eV from the measured one and its dE/dP 7 meV per GPa, though a soft crystal's error per GPa can be many times that, and those tests say nothing of a magnet's slopes; none of those tests used our PAW files with 4f in the core."}, "notes": ["With 4f held in the core, the band edges are those of the other electrons, and the real crystal may have a 4f level between them.", "The slopes leave out spin–orbit coupling, which can change them.", "The remaining notes are on the crystal's structure and ground state.", "Nd is calculated as trivalent, with its 4f electrons held in the core, so their moment and levels are left out. Its PAW file is pslibrary's, regenerated with an added f projector that was set by agreement with VASP.", "The ground state's values with spin–orbit coupling are our DFT code's without it, plus the changes that VASP finds in r²SCAN, since our DFT code can't add it with our PAW files that hold 4f electrons in the core.", "The magnetic orders were compared without spin–orbit coupling, which is strong on Ir, and can change which is lowest.", "r²SCAN can choose the wrong magnetic order, or give one to a crystal that really has none."], "caution": "Some of these results are doubtful; see the notes after them.", "structure": {"cell": {"a": 5.465, "b": 5.721, "c": 9.516, "beta": 125.29}, "sites": [["Nd", "4e", 0.2665, 0.0611, 0.7483], ["Mg", "2a", 0, 0, 0], ["Ir", "2d", 0.5, 0, 0.5], ["O", "4e", 0.1592, 0.0251, 0.2527], ["O", "4e", 0.2504, 0.7052, 0.0511], ["O", "4e", 0.3548, 0.2088, 0.0485]], "relaxed_in": "r²SCAN", "starting_structure": "a calculated one from the Materials Project"}, "values": {"gap_slope_with_pressure_meV_per_GPa": -4.7, "gap_slope_with_log_volume_eV": 0.82, "least_direct_gap_slope_with_log_volume_eV": 0.94, "log_moment_slope_with_log_volume": 0.39, "hydrostatic_bulk_modulus_GPa": 173}, "ground_state": {"method": "r²SCAN", "program": "our DFT code", "energy_above_hull_meV_per_atom": 0, "band_gap_eV": 0.29, "band_gap_with_spin_orbit_eV": 0.38, "magnetic_order_without_4f_moments": "antiferromagnetic", "kind_of_order_is_decided_in_this_method": false}, "notes_on_the_results": {"notes": ["With 1% less and more volume (steps of 0.01 in ln V), and the shape and atoms relaxed, in the same magnetic order, the pressure changes by +1.77 and −1.69 GPa, which is a bulk modulus of 173 GPa. Each 1% of volume changes a by 0.31%, b by 0.37% and c by 0.31%, and the angles too.", "The r²SCAN gap changes by −8 meV when squeezed and by +8 meV when stretched, so dE/d ln V is 0.82 eV and dE/dP is −4.7 meV per GPa.", "The least direct gap changes by −9 meV when squeezed and by +9 meV when stretched, so its dE/d ln V is 0.94 eV and its dE/dP is −5.4 meV per GPa.", "The integral of the spin density's size, which is 0.10 μB per atom, changes by −0.40% when squeezed and by +0.38% when stretched, so d ln m/d ln V is 0.39.", "A slope of under 1 eV in the volume is within the method's error, so even its sign is unsure.", "The remaining notes are on the crystal's structure and ground state.", "The magnetic order is undecided, since the lowest states are too close to rank with confidence.", "The gap depends on the order: in r²SCAN and on the same k-points, another state, with a net moment of 1.0 μB per formula unit, has a gap that is 0.16 eV narrower.", "The ground state's band edges weren't searched for again with spin–orbit coupling, so its gap with that may be too wide.", "Without a U, the gap in r²SCAN of a compound with moments on an open d shell can be several times too narrow.", "Spin–orbit coupling takes the ground state's largest spin moment from 0.45 to 0.27 μB, as VASP has it in r²SCAN."]}, "run_times": {"this_property": ["Our DFT code, r²SCAN relaxation in a fixed cell, 9 runs (40 atoms, 80 k-points, spin-polarised): from 61 s (2 steps) to 2.8 min (5 steps) on 16 vCPUs (AMD EPYC), summing to 17 min.", "Our DFT code, r²SCAN single point with band energies, 3 runs (40 atoms, 80 k-points, bands at 113 k-points, spin-polarised): 97 s to 2.0 min each on 16 vCPUs (AMD EPYC), summing to 5.3 min.", "Together these used 5.9 vCPU-hours."]}}